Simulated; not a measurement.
{"formula": "Y3Pt5Cu2", "space_group": "P4/mbm", "property": "optical response and colour of a metal", "method": {"name": "r²SCAN", "program": "dft", "known_error": "In our tests on 21 metals, its reflectance near 633 nm missed the measured one by 4 percentage points in the median, but by 19 to 28 in copper, TiN and AuAl₂, and in an earlier test by 38 in VN."}, "notes": ["The spectrum is that of independent particles, without local fields or spin–orbit coupling. The free electrons' damping isn't calculated, but taken as 0.1 eV. The transitions between bands are smeared by 0.1 eV, and their lifetimes, which would smooth peaks and dips, are left out.", "A reflectance is a flat surface's at normal incidence, and the colour is that of its mirror reflection in daylight. They and ε are means over polarisations. The film is free-standing and has that mean ε, and the sunlight is AM1.5G. The sphere is far smaller than the wavelength, and a value for a range is a mean over photon energy.", "r²SCAN puts the filled d bands of Cu too high, so any transitions from them begin too low, in a true metal by some tenths of an eV.", "The lowest plasmon is taken as the first energy at which ε₁ rises through zero with an ε₂ under 2, or under 5 if that zero is sharp. The strongest peak of energy loss can lie far higher. Over 8 eV ε₁ often grazes zero, so the plasmon can be many eV wide, and another zero could have counted. Its energy hasn't been tested against measurement."], "values": {"unscreened_plasma_energy_of_free_electrons_eV": 3.71, "least_unscreened_plasma_energy_over_polarisations_eV": 2.96, "polarisation_of_plasmon_and_onset": "along c", "lowest_plasmon_eV": 12.63, "interband_onset_eV": null, "reflectance_percent": {"450 nm": 52, "550 nm": 57, "633 nm": 62, "650 nm": 63}, "permittivity_at_633_nm": {"ε1": -7.6, "ε2": 18}, "interband_ε2": {"0.5 eV": 86, "0.75 eV": 64, "1 eV": 42, "1.25 eV": 28, "1.5 eV": 26, "2 eV": 17, "3 eV": 10, "5 eV": 7.8}, "plasmonic_quality_−ε1/ε2_at_633_nm": 0.42, "colour_CIELAB": {"L*": 80, "a*": 1, "b*": 5, "C*": 5}, "sunlight_absorbed_by_an_opaque_piece_percent": 37, "daylight_through_a_10_nm_film_percent": 27, "width_of_hyperbolic_range_eV": 0.0, "absorption_of_a_small_sphere_in_water_um2_per_um3": {"400 to 700 nm": 20, "700 to 1350 nm": 4.6}, "mean_interband_ε2_from_800_to_2500_nm": 46}, "structure": {"cell": {"a": 9.548, "c": 3.927}, "sites": [["Y", "2a", 0, 0, 0], ["Y", "4g", 0.1754, 0.6754, 0], ["Pt", "2c", 0, 0.5, 0.5], ["Pt", "8j", 0.0719, 0.215, 0.5], ["Cu", "4g", 0.3814, 0.8814, 0]], "relaxed_in": "r²SCAN", "starting_structure": "a calculated one from the Alexandria database"}, "ground_state": {"method": "r²SCAN", "program": "dft", "energy_above_hull_meV_per_atom": 24, "magnetic_order": "none"}, "notes_on_the_results": {"notes": ["The free electrons' plasma energy is 3.71 eV (3.0 across c and 4.9 along c). The plasmon is given for light polarised along c, where the crystal conducts best. That polarisation's ε₁ first rises through zero at 3.32 eV, but with an ε₂ of 7.0 that is too damped to count as a plasmon. The lowest zero that is sharp, or has little loss, is the plasmon at 12.63 eV.", "For light polarised along c, the ε₂ of the transitions between bands is already over 1 at 0.3 eV, the lowest energy that is looked at, so no onset is given. A clear window, in which it stays under 1 just above the plasmon, is looked for only where the plasmon lies under 5 eV.", "At 633 nm, depending on the polarisation, it reflects 60% across c and 66% along c, a contrast of 6 points.", "The absorption of a small sphere of it in water has no strong, clear peak between 0.5 and 5 eV, but rises to 62 μm² per μm³ by 5 eV. The sphere's plasmon needs ε₁ near −3.5 and a small ε₂.", "From 3.32 eV to 4.79 eV, ε₁ is negative for one polarisation and positive for another, and that is the widest of several such stretches. But to count as hyperbolic it has to be larger in size than ε₂ in both, and no such range is 0.05 eV wide. Within that stretch it comes nearest at 4.69 eV, where ε is −1.3 + 8.5i across c and 1.6 + 10i along c."]}, "run_times": {"this_property": ["r²SCAN single point with independent-particle optics (20 atoms, 192 k-points, 96-point k-mesh for the optics, 351 bands, k·p interpolation between the k-points): 5.4 min on 4 vCPUs (AMD EPYC)."]}}